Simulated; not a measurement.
{"formula": "Li3Ta7O19", "space_group": "P6_3/m", "property": "band gap", "method": {"name": "HSE06, without phonons or spin–orbit coupling, but for the values that name the coupling", "program": "dft"}, "notes": ["The change that spin–orbit coupling makes to the gap is from HSE06 made self-consistent with it."], "structure": {"cell": {"a": 6.243, "c": 19.921}, "sites": [["Li", "6g", 0.5, 0, 0], ["Ta", "2b", 0, 0, 0], ["Ta", "12i", 0.0289, 0.3341, 0.155], ["O", "4e", 0, 0, 0.1639], ["O", "4f", "1/3", "2/3", 0.1407], ["O", "6h", 0.0708, 0.3627, 0.25], ["O", "12i", 0.0558, 0.2903, 0.0547], ["O", "12i", 0.088, 0.4217, 0.6496]], "relaxed_in": "r²SCAN", "starting_structure": "a calculated one from the Materials Project"}, "values": {"band_gap_eV": 4.43, "gap_type": "indirect", "valence_top_at": "Γ", "conduction_bottom_at": "M", "least_direct_gap_eV": 4.57, "least_direct_gap_at": "M", "band_gap_with_spin_orbit_eV": 4.33, "least_direct_gap_with_spin_orbit_eV": 4.55}, "ground_state": {"method": "r²SCAN", "program": "dft", "energy_above_hull_meV_per_atom": 66, "band_gap_eV": 3.41, "band_gap_with_spin_orbit_eV": 3.32, "magnetic_order": "none"}, "notes_on_the_results": {"on_the_method": {"known_error": "In our tests on 35 oxides of early transition metals to which it gave over 4 eV, HSE06's gap was always wider than the measured one, mostly an edge of absorption, by 1.0 eV on average."}}, "run_times": {"this_property": ["HSE06 single point with band energies, 2 runs (58 atoms, 9 k-points): 34 s (bands at 1 k-point) and 51 s (bands at 5 k-points) on 16 vCPUs (AMD EPYC).", "HSE06+SOC single point with band energies (58 atoms, 9 k-points, bands at 1 k-point): 3.0 min on 32 vCPUs (AMD EPYC).", "Together these used 2.0 vCPU-hours."]}}